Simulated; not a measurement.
{"formula": "ErSi", "space_group": "Cmcm", "property": "electric field gradients and quadrupole couplings", "method": {"name": "r²SCAN", "program": "our DFT code", "known_error": "In our tests on 74 crystals, 83 quadrupole couplings of various elements lay typically 10% from the measured ones, and within 25% four times in five, though small ones can be far off."}, "notes": ["The gradients are for atoms at rest. Vzz is the tensor's principal value of largest size.", "In our tests on five metals of lanthanides with 4f in the core, each relaxed in both codes, our DFT code's and VASP's gradients at atoms other than the lanthanide and Pt differed by up to a quarter, and small ones and their asymmetries by more.", "The remaining notes are on the crystal's structure and ground state.", "Er is calculated as trivalent, with its 4f electrons held in the core, so their moment and levels are left out. Its PAW file is pslibrary's, regenerated with an added f projector that was set by agreement with VASP."], "values": {"sites": {"Er": {"Vzz_1e21_V_per_m2": null}, "Si": {"Vzz_1e21_V_per_m2": -2.7, "asymmetry": 0.61, "Vzz_axis": "along a"}}}, "structure": {"cell": {"a": 4.221, "b": 10.402, "c": 3.795}, "sites": [["Er", "4c", 0, 0.1403, 0.25], ["Si", "4c", 0, 0.423, 0.25]], "relaxed_in": "r²SCAN", "starting_structure": "a measured one from the Crystallography Open Database"}, "ground_state": {"method": "r²SCAN", "program": "our DFT code", "energy_above_hull_meV_per_atom": 0, "magnetic_order_without_4f_moments": "none"}, "notes_on_the_results": {"notes": ["In 10²¹ V/m², Vzz comes out as −3.91 (asymmetry 0.07) at Er. That isn't given as a value, since the 4f electrons are frozen as a round shell, which leaves out their own gradient.", "By Löwdin's projections, Si's p orbital along the axis of Vzz holds 1.13 electrons, and the two across it 0.96 each on average. These counts move charge from anions to cations, so they compare only between sites with like neighbours, and to about 0.03 electron. In our tests an imbalance of under 0.2 electron followed the gradient poorly."]}, "run_times": {"this_property": ["Our DFT code, r²SCAN single point with electric field gradients, 2 runs (4 atoms): 9 s (4,896 k-points) and 15 s (12,160 k-points) on 16 vCPUs (AMD EPYC).", "Our DFT code, r²SCAN single point (4 atoms, 2,600 k-points): 20 s on 4 vCPUs (AMD EPYC).", "Together these used 7.7 vCPU-minutes."]}}